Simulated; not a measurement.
{"formula": "SrSiTeO6", "space_group": "P312", "property": "shifts of the vibrations at Γ with pressure", "method": {"name": "harmonic modes at Γ, from force constants by perturbation theory in r²SCAN, in cells with 2% less and more volume, with the shape and atoms relaxed", "program": "The DFT code, with our own scripts for the modes and their slopes", "known_error": "In our tests on 14 insulators without moments, half of 62 measured slopes, all under 10 cm⁻¹ per GPa, were met within 0.4, and nine in ten within 1.1."}, "notes": ["A Grüneisen parameter is −d ln ν/d ln V, and a slope is that times the frequency over the bulk modulus, both at zero pressure and 0 K.", "In our tests, two codes' Grüneisen parameters differed by up to 0.15 for lines above 170 cm⁻¹, and mostly by up to 0.4 for those from 90 to 150, and none under 90 was compared. For a line near 90 cm⁻¹ that pressure softens fast, they were −5.9 and −4.4.", "Polar modes are taken at their transverse frequencies.", "The values leave out spin–orbit coupling.", "The remaining notes are on the crystal's structure and ground state.", "The gap in r²SCAN is typically 20 to 30% too narrow, by our tests."], "values": {"highest_mode_slope_cm-1_per_GPa": 5.0, "highest_mode_gruneisen_parameter": 0.74, "least_gruneisen_parameter_of_modes_from_50_cm-1": 0.12, "modes": [{"frequency_cm-1": 128, "symmetry": "E", "allowed_in": "Raman and infrared", "gruneisen_parameter": 2.9, "slope_cm-1_per_GPa": 3.3, "kinetic_energy_and_motion": "Sr 73%"}, {"frequency_cm-1": 164, "symmetry": "A2", "allowed_in": "infrared", "gruneisen_parameter": 1.6, "slope_cm-1_per_GPa": 2.3, "kinetic_energy_and_motion": "Sr 65%, O 27%"}, {"frequency_cm-1": 232, "symmetry": "A2", "allowed_in": "infrared", "gruneisen_parameter": 0.14, "slope_cm-1_per_GPa": 0.3, "kinetic_energy_and_motion": "Te 42%, Si 30%, O 24%"}, {"frequency_cm-1": 258, "symmetry": "E", "allowed_in": "Raman and infrared", "gruneisen_parameter": 0.12, "slope_cm-1_per_GPa": 0.3, "kinetic_energy_and_motion": "O 99%"}, {"frequency_cm-1": 347, "symmetry": "A2", "allowed_in": "infrared", "gruneisen_parameter": 1.15, "slope_cm-1_per_GPa": 3.6, "kinetic_energy_and_motion": "O 76%, Si 18%"}, {"frequency_cm-1": 350, "symmetry": "E", "allowed_in": "Raman and infrared", "gruneisen_parameter": 0.37, "slope_cm-1_per_GPa": 1.2, "kinetic_energy_and_motion": "O 80%, Te 20%"}, {"frequency_cm-1": 357, "symmetry": "A1", "allowed_in": "Raman", "gruneisen_parameter": 0.37, "slope_cm-1_per_GPa": 1.2, "kinetic_energy_and_motion": "O 100%"}, {"frequency_cm-1": 465, "symmetry": "E", "allowed_in": "Raman and infrared", "gruneisen_parameter": 1.01, "slope_cm-1_per_GPa": 4.2, "kinetic_energy_and_motion": "O 85%"}, {"frequency_cm-1": 509, "symmetry": "E", "allowed_in": "Raman and infrared", "gruneisen_parameter": 0.63, "slope_cm-1_per_GPa": 2.8, "kinetic_energy_and_motion": "O 48%, Si 40%"}, {"frequency_cm-1": 569, "symmetry": "E", "allowed_in": "Raman and infrared", "gruneisen_parameter": 1.07, "slope_cm-1_per_GPa": 5.4, "kinetic_energy_and_motion": "O 62%, Si 37%; stretches Si–O"}, {"frequency_cm-1": 634, "symmetry": "E", "allowed_in": "Raman and infrared", "gruneisen_parameter": 0.71, "slope_cm-1_per_GPa": 4.0, "kinetic_energy_and_motion": "O 91%; stretches Te–O"}, {"frequency_cm-1": 639, "symmetry": "A2", "allowed_in": "infrared", "gruneisen_parameter": 0.94, "slope_cm-1_per_GPa": 5.4, "kinetic_energy_and_motion": "O 79%, Si 21%; stretches Si–O"}, {"frequency_cm-1": 696, "symmetry": "A1", "allowed_in": "Raman", "gruneisen_parameter": 0.7, "slope_cm-1_per_GPa": 4.3, "kinetic_energy_and_motion": "O 100%; stretches Si–O"}, {"frequency_cm-1": 720, "symmetry": "A2", "allowed_in": "infrared", "gruneisen_parameter": 0.51, "slope_cm-1_per_GPa": 3.3, "kinetic_energy_and_motion": "O 65%, Si 21%; stretches Te–O"}, {"frequency_cm-1": 745, "symmetry": "A1", "allowed_in": "Raman", "gruneisen_parameter": 0.68, "slope_cm-1_per_GPa": 4.5, "kinetic_energy_and_motion": "O 100%; stretches Te–O"}, {"frequency_cm-1": 754, "symmetry": "E", "allowed_in": "Raman and infrared", "gruneisen_parameter": 0.74, "slope_cm-1_per_GPa": 5.0, "kinetic_energy_and_motion": "O 96%; stretches Te–O"}], "bulk_modulus_GPa": 112, "percent_change_of_axes_for_1_percent_of_volume": {"a": 0.19, "c": 0.62}}, "structure": {"cell": {"a": 4.952, "c": 5.44}, "sites": [["Sr", "1a", 0, 0, 0], ["Si", "1d", "1/3", "2/3", 0.5], ["Te", "1f", "2/3", "1/3", 0.5], ["O", "6l", 0.0187, 0.3912, 0.6915]], "relaxed_in": "r²SCAN", "starting_structure": "a calculated one, made by putting other elements into a structure from the Materials Project or the Crystallography Open Database and relaxing it with the learned potential PET-OMat"}, "ground_state": {"method": "r²SCAN", "program": "dft", "energy_above_hull_meV_per_atom": 9, "magnetic_order": "none"}, "notes_on_the_results": {"notes": ["A separate calculation of its harmonic spectrum, by frozen waves, found no imaginary mode at its own wavevectors."]}, "run_times": {"this_property": ["r²SCAN relaxation in a fixed cell, 5 runs (9 atoms, 448 k-points): from 8 s (1 step) to 11 s (4 steps) on 16 vCPUs (AMD EPYC), summing to 48 s.", "r²SCAN DFPT Γ-point phonons with their ground state, 3 runs (9 atoms, 81 k-points): 14 to 23 s each on 16 vCPUs (Intel Xeon), summing to 53 s.", "Together these used 27 vCPU-minutes."]}}